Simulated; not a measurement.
{"formula": "InSiS3", "space_group": "C2/m", "property": "orbital make-up of the electronic states", "method": {"name": "r²SCAN+rVV10, with Löwdin's projections of the states", "program": "our DFT code", "known_error": "In our tests on 61 crystals, our DFT code and VASP agreed within 0.05 eV on a centre and 1 point on a share nine times in ten, but another choice of orbitals often changes a share by 10 to 60% of itself, and typically moves a centre by 0.1 eV, or by 0.3 for an early metal's d and 0.7 for a metal's p."}, "notes": ["Our DFT code projects the states on free atoms' orbitals, made orthogonal by Löwdin's method, and our own script averages over energy, so counts and shares are approximate.", "A shell's centre is the mean energy of the middle 80% of its filled states, over all its element's atoms, and its marks are the means around their 10% and 90% points. Its count includes its share of the bonds, so a formally empty shell has one too.", "Energies are from the valence-band top, and states are counted down to −17 eV. A shell may have gaps between its marks, so its centre is a mean and needn't be a level. Weight in a distant band can pull a mark far out, and the centre too.", "The shares of the highest filled and the lowest empty state are means over any states that are degenerate with them. Those within 0.3 eV can differ, since a flatter band nearby can outweigh that state.", "These states are calculated without spin–orbit coupling, which would split In 5p.", "The remaining notes are on the crystal's structure and ground state.", "The gap in r²SCAN+rVV10 is typically 20 to 30% too narrow, by our tests."], "caution": "Some of these results are doubtful; see the notes after them.", "structure": {"cell": {"a": 11.987, "b": 3.532, "c": 10.344, "beta": 91.49}, "sites": [["In", "4i", 0.0937, 0, 0.082], ["Si", "4i", 0.3942, 0, 0.2956], ["S", "4i", 0.1464, 0, 0.5897], ["S", "4i", 0.3091, 0, 0.1141], ["S", "4i", 0.4303, 0, 0.7359]], "relaxed_in": "r²SCAN+rVV10", "starting_structure": "a calculated one from the Alexandria database"}, "values": {"filled_shells": {"In 5s": {"electrons_per_atom": 1.1, "centre_eV": -4.98, "lower_mark_eV": -10.2, "upper_mark_eV": -0.6}, "In 5p": {"electrons_per_atom": 1.6, "centre_eV": null, "lower_mark_eV": null, "upper_mark_eV": -0.9}, "Si 3p": {"electrons_per_atom": 2.2, "centre_eV": null, "lower_mark_eV": null, "upper_mark_eV": -3.0}, "S 3p": {"electrons_per_atom": 4.6, "centre_eV": -2.85, "lower_mark_eV": -6.2, "upper_mark_eV": -0.8}}, "shares_within_0.3_eV_of_the_valence_band_top_percent": {"S 3p": 69, "In 5s": 12, "In 5p": 12, "Si 3p": 2, "the rest": 4}, "shares_within_0.3_eV_of_the_conduction_band_bottom_percent": {"In 5s": 35, "S 3p": 22, "Si 3p": 15, "In 5p": 4, "the rest": 24}, "shares_of_the_highest_filled_state_percent": {"S 3p": 70, "In 5s": 17, "In 5p": 7, "Si 3p": 1, "the rest": 5}, "shares_of_the_lowest_empty_state_percent": {"Si 3p": 34, "S 3p": 12, "In 5p": 7, "In 5s": 6, "the rest": 41}}, "ground_state": {"method": "r²SCAN+rVV10", "program": "our DFT code", "energy_above_hull_meV_per_atom": 61, "magnetic_order": "none"}, "repeats": [{"of": "the analysis of the shells", "report": ["Where the record gives no value, any figure that this repeat has for it isn't a value either.", "Our own script projected VASP's r²SCAN+rVV10 states of our DFT code's structure on free atoms' orbitals, made orthogonal by Löwdin's method, so counts and shares are approximate.", "Filled states per atom, of the shells that this analysis covers, with their centre, and in brackets their mean energies around the 10% and the 90% mark: In 5s, 1.1 electrons at −4.97 eV (−10.24 to −0.53); In 5p, 1.6 electrons at −5.24 eV (−13.72 to −0.90); Si 3p, 2.2 electrons at −6.95 eV (−13.29 to −2.99); S 3p, 4.6 electrons at −2.87 eV (−6.29 to −0.76).", "Energies are from the valence-band top, and states are counted down to −17 eV. A shell may have gaps between its marks, and a little weight in a distant band can pull either one far out."]}, {"of": "the analysis of the band edges", "report": ["Where the record gives no value, any figure that this repeat has for it isn't a value either.", "Our own script projected VASP's r²SCAN+rVV10 states of our DFT code's structure on free atoms' orbitals, made orthogonal by Löwdin's method, so counts and shares are approximate.", "States within 0.3 eV of the valence-band top: 69% S 3p, 13% In 5s, 12% In 5p, 2% Si 3p and 5% in other orbitals. The highest filled state itself is 69% S 3p, 17% In 5s, 7% In 5p, 1% Si 3p and 5% in other orbitals.", "States within 0.3 eV of the conduction-band bottom: 36% In 5s, 22% S 3p, 14% Si 3p, 4% In 5p and 24% in other orbitals. The lowest empty state itself is 34% Si 3p, 12% S 3p, 7% In 5p, 7% In 5s and 41% in other orbitals.", "The analysis covers only In 5s, In 5p, Si 3p and S 3p, so any other shell counts among the other orbitals, however large its part."]}], "notes_on_the_results": {"notes": ["Part of In 5p lies far down, among the s bands, which pull its lower mark down to −13.7 eV, and can pull its centre too, which comes out at −5.19 eV, so neither is given as a value.", "Part of Si 3p lies far down, among the s bands, which pull its lower mark down to −13.3 eV, and can pull its centre too, which comes out at −6.89 eV, so neither is given as a value.", "The rest of the states lies in shells that aren't named, such as most elements' outer s, or in no orbital, as between the atoms. At the lowest empty state it is so large that the named shells are a poor description.", "The remaining notes are on the crystal's structure and ground state.", "The crystal lies 61 meV per atom above another structure of this formula, one built by analogy with a form of InSiTe₃, in space group P-31m."]}, "run_times": {"this_property": ["Our DFT code, r²SCAN+rVV10 single point with density of states (10 atoms, 192 k-points, 1,536-point k-mesh for the density of states): 29 s on 16 vCPUs (AMD EPYC)."]}}